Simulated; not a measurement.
{"formula": "YScSeS", "space_group": "R3m", "property": "Bader charges", "method": {"name": "r²SCAN, with Bader's analysis of the density", "program": "our DFT code", "known_error": "In our tests on over 100 crystals, our DFT code's and VASP's mean charges of an element differed by 0.01 e in the median, and by about 0.3 e at most, in perchlorates, where our DFT code's match a calculation with all the electrons."}, "notes": ["A Bader charge is not an oxidation state: in a salt it's usually smaller, and in an alloy it also counts how the atoms share the space.", "Our own script averages the atoms' charges, and gives any maximum of the density on a bond between two like atoms of a non-metal or metalloid to those atoms.", "Electrons between the atoms, as in an electride, count as an atom's unless the density has a maximum there."], "structure": {"cell": {"a": 3.795, "c": 20.123}, "sites": [["Y", "3a", 0, 0, 0], ["Sc", "3a", 0, 0, 0.1855], ["Se", "3a", 0, 0, 0.4282], ["S", "3a", 0, 0, 0.5895]], "relaxed_in": "r²SCAN", "starting_structure": "a calculated one from the Alexandria database"}, "values": {"mean_charges_e": {"Y": 1.72, "Sc": 1.54, "Se": -1.45, "S": -1.81}, "mean_basin_volumes_Å3": {"Y": 15.1, "Sc": 12.5, "Se": 30.0, "S": 26.1}}, "ground_state": {"method": "r²SCAN", "program": "our DFT code", "energy_above_hull_meV_per_atom": 56, "magnetic_order": "none"}, "notes_on_the_results": {"notes": ["The remaining notes are on the crystal's structure and ground state.", "Another structure of this formula, one from our own calculations in space group P6_3mc, lies 51 meV per atom below the crystal."]}, "run_times": {"this_property": ["Our DFT code, r²SCAN single point with Bader charges (4 atoms, 2,916 k-points): 26 s on 4 vCPUs (AMD EPYC)."]}}